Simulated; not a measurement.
{"formula": "FeRu2Ir9", "space_group": "P4/mmm", "property": "orbital make-up of the electronic states", "method": {"name": "r²SCAN, with Löwdin's projections of the states", "program": "our DFT code", "known_error": "In our tests on 61 crystals, our DFT code and VASP agreed within 0.05 eV on a centre and 1 point on a share nine times in ten, but another choice of orbitals often changes a share by 10 to 60% of itself, and typically moves a centre by 0.1 eV, or by 0.3 for an early metal's d and 0.7 for a metal's p."}, "notes": ["Our DFT code projects the states on free atoms' orbitals, made orthogonal by Löwdin's method, and our own script averages over energy, so counts and shares are approximate.", "A shell's centre is the mean energy of the middle 80% of its filled states, over all its element's atoms, and its marks are the means around their 10% and 90% points. Its count includes its share of the bonds, so a formally empty shell has one too.", "Energies are from the Fermi level, and states are counted down to −12 eV. A shell may have gaps between its marks, so its centre is a mean and needn't be a level. Weight in a distant band can pull a mark far out, and the centre too.", "Densities of states are of both spins, and are converged to about 5%, except beside narrow peaks and in dips. Those at the Fermi level are averaged over about 0.1 eV, so beside a steep edge they take in its tail.", "The rest of the states lies in shells that aren't named, such as most elements' outer s, or in no orbital, as between the atoms. Most metals' empty p shells aren't projected on, so their neighbours' counts and shares take in part of that weight.", "These states are calculated without spin–orbit coupling, which would split Ir 5d.", "The remaining notes are on the crystal's structure and ground state.", "r²SCAN puts the magnetic metals Cr, Fe and Co too low in energy beside many of their compounds, so one that has been made can seem unstable, most of all where that element is among its competing phases.", "r²SCAN can give a metal moments that are too large, or that the real one lacks, and can choose the wrong order."], "values": {"filled_shells": {"Fe 3d": {"electrons_per_atom": 6.5, "centre_eV": -3.59, "lower_mark_eV": -5.9, "upper_mark_eV": -1.0}, "Ru 4d": {"electrons_per_atom": 7.2, "centre_eV": -3.43, "lower_mark_eV": -6.7, "upper_mark_eV": -0.7}, "Ir 5d": {"electrons_per_atom": 7.8, "centre_eV": -3.84, "lower_mark_eV": -6.7, "upper_mark_eV": -1.0}}, "states_at_the_fermi_level_per_eV_per_atom": 0.75, "mean_states_per_eV_per_atom_in_ranges_from_the_fermi_level": {"−1.5 to 0 eV": 0.95, "−0.3 to 0 eV": 0.8, "0 to 0.3 eV": 0.81, "0 to 1.5 eV": 1.09}, "shares_at_the_fermi_level_percent": {"Ir 5d": 64, "Ru 4d": 23, "Fe 3d": 6, "the rest": 6}, "states_at_the_fermi_level_per_eV_per_atom_of_its_element": {"Fe 3d": 0.56, "Ru 4d": 1.04, "Ir 5d": 0.64}}, "structure": {"cell": {"a": 3.818, "c": 11.484}, "sites": [["Fe", "1a", 0, 0, 0], ["Ru", "2g", 0, 0, 0.3305], ["Ir", "1c", 0.5, 0.5, 0], ["Ir", "2e", 0, 0.5, 0.5], ["Ir", "2h", 0.5, 0.5, 0.3341], ["Ir", "4i", 0, 0.5, 0.1673]], "relaxed_in": "r²SCAN", "starting_structure": "a calculated one from the Alexandria database"}, "ground_state": {"method": "r²SCAN", "program": "our DFT code", "energy_above_hull_meV_per_atom": 1, "magnetic_order": "antiferromagnetic"}, "notes_on_the_results": {"notes": ["Within 1.5 eV of the Fermi level the density of states, per eV and atom and averaged over about 0.1 eV, is highest (1.46) at +1.30 eV. Within 1.5 eV of the Fermi level it is lowest (0.75) at the Fermi level."]}, "run_times": {"this_property": ["Our DFT code, r²SCAN single point with density of states (24 atoms, 135 k-points, 918-point k-mesh for the density of states, spin-polarised): 2.2 min on 16 vCPUs (AMD EPYC)."]}}